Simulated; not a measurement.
{"formula": "K3NdSm2Te6", "space_group": "C2/m", "property": "effective masses", "method": {"name": "r²SCAN+rVV10 without spin–orbit coupling or phonons, as the bare bands' conductivity masses, averaged over each edge's carriers at 300 K", "program": "Our DFT code and BoltzTraP2 26.3.1", "known_error": "We have no test with 4f electrons in the core, and in our tests against HSE06 with spin–orbit coupling, r²SCAN's mean masses were 8% off for the electrons of 12 semiconductors and 13% off for the holes of nine, which were mostly too light."}, "notes": ["A carrier's mass is the harmonic mean over directions.", "The distance to the next band is the least at one k-point, among the states within 0.1 eV of the edge.", "Spin–orbit coupling on its heavy atoms can change the masses markedly.", "Real 4f levels, which are left out, can lie within the gap, and then take the place of a band edge.", "Spin–orbit coupling splits a degenerate valence top, and can make the holes' density-of-states mass lighter.", "Coordinates of k are in the reciprocal axes of the conventional cell.", "The remaining notes are on the crystal's structure and ground state.", "Nd and Sm are calculated as trivalent, with their 4f electrons held in the core, so those moments and levels are left out. Their PAW files are pslibrary's, regenerated with an added f projector that was set by agreement with VASP.", "Sm's empty 4f level may really lie below the conduction band, and narrow the gap.", "The gap in r²SCAN+rVV10 is typically 20 to 30% too narrow, by our tests.", "With spin–orbit coupling a gap in r²SCAN+rVV10 is usually too narrow, so it needn't be nearer the real one than the gap without.", "The ground state's values with spin–orbit coupling are our DFT code's without it, plus the changes that VASP finds in r²SCAN, since our DFT code can't add it with our PAW files that hold 4f electrons in the core."], "caution": "The crystal's structure or ground state is in some doubt; see the notes after the results.", "values": {"electron_mass_mₑ": 0.48, "electron_masses_by_direction_mₑ": {"along b": 0.41, "along a": 0.41, "normal to the ab plane": 0.71}, "electron_density_of_states_mass_mₑ": 1.3, "effective_density_of_conduction_states_at_300_K_per_cm3": 3.7e+19, "conduction_bottom_at": "zone-boundary point k = (0, 1, 0)", "distance_to_the_next_conduction_band_eV": 0.26, "hole_mass_mₑ": 0.53, "hole_masses_by_direction_mₑ": {"along b": 0.39, "along a": 0.39, "normal to the ab plane": 2.0}, "hole_density_of_states_mass_mₑ": 1.0, "effective_density_of_valence_states_at_300_K_per_cm3": 2.6e+19, "valence_top_at": "Γ", "distance_to_the_next_valence_band_eV": 0.0}, "structure": {"cell": {"a": 7.877, "b": 13.644, "c": 8.524, "beta": 107.94}, "sites": [["K", "2a", 0, 0, 0], ["K", "4g", 0, 0.3343, 0], ["Nd", "2d", 0, 0.5, 0.5], ["Sm", "4h", 0, 0.1668, 0.5], ["Te", "4i", 0.2358, 0, 0.7164], ["Te", "8j", 0.2404, 0.3319, 0.7168]], "relaxed_in": "r²SCAN+rVV10", "starting_structure": "a calculated one from the Alexandria database"}, "ground_state": {"method": "r²SCAN+rVV10", "program": "our DFT code", "energy_above_hull_meV_per_atom": 0, "magnetic_order_without_4f_moments": "none"}, "notes_on_the_results": {"notes": ["Two bands meet at the valence top, to within 5 meV.", "The remaining notes are on the crystal's structure and ground state.", "The ground state's band edges weren't searched for again with spin–orbit coupling, so its gap with that may be too wide."]}, "run_times": {"this_property": ["Our DFT code, r²SCAN+rVV10 single point with band energies, 6 runs (12 atoms, 3×3×3 k-mesh): from 9 s (bands at 46 k-points) to 35 s (bands at 320 k-points) on 16 vCPUs, summing to 2.2 min.", "BoltzTraP2, band interpolation and Boltzmann transport (12 atoms, 6 bands, 744 irreducible k-points): 31 s on 4 vCPUs (AMD EPYC).", "Together these used 38 vCPU-minutes."]}}